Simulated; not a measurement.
{"formula": "Zr12Zn3Al", "space_group": "P4/mmm", "property": "optical response and colour of a metal", "method": {"name": "r²SCAN", "program": "dft", "known_error": "In our tests on 21 metals, its reflectance near 633 nm missed the measured one by 4 percentage points in the median, but by 19 to 28 in copper, TiN and AuAl₂, and in an earlier test by 38 in VN."}, "notes": ["The spectrum is that of independent particles, without local fields or spin–orbit coupling. The free electrons' damping isn't calculated, but taken as 0.1 eV. The transitions between bands are smeared by 0.1 eV, and their lifetimes, which would smooth peaks and dips, are left out.", "A reflectance is a flat surface's at normal incidence, and the colour is that of its mirror reflection in daylight. They and ε are means over polarisations. The film is free-standing and has that mean ε, and the sunlight is AM1.5G. The sphere is far smaller than the wavelength, and a value for a range is a mean over photon energy. The dip is the lowest clear local minimum from 390 to 750 nm, and its place is only rough.", "The lowest plasmon is taken as the first energy at which ε₁ rises through zero with an ε₂ under 2, or under 5 if that zero is sharp. The strongest peak of energy loss can lie far higher. Over 8 eV ε₁ often grazes zero, so the plasmon can be many eV wide, and another zero could have counted. Its energy hasn't been tested against measurement."], "structure": {"cell": {"a": 4.352, "c": 17.401}, "sites": [["Zr", "1a", 0, 0, 0], ["Zr", "1b", 0, 0, 0.5], ["Zr", "2g", 0, 0, 0.2487], ["Zr", "4i", 0, 0.5, 0.1248], ["Zr", "4i", 0, 0.5, 0.3746], ["Zn", "1c", 0.5, 0.5, 0], ["Zn", "2h", 0.5, 0.5, 0.2486], ["Al", "1d", 0.5, 0.5, 0.5]], "relaxed_in": "r²SCAN", "starting_structure": "a calculated one from the Alexandria database"}, "values": {"unscreened_plasma_energy_of_free_electrons_eV": 3.18, "polarisation_of_plasmon_and_onset": "none, as they are those of the mean ε", "lowest_plasmon_eV": 16.15, "interband_onset_eV": null, "reflectance_percent": {"450 nm": 54, "550 nm": 58, "633 nm": 60, "650 nm": 60}, "permittivity_at_633_nm": {"ε1": -4.6, "ε2": 23}, "dip_in_reflectance": {"wavelength_nm": 400, "reflectance_percent": 50}, "interband_ε2": {"0.5 eV": 68, "0.75 eV": 61, "1 eV": 53, "1.25 eV": 45, "1.5 eV": 35, "2 eV": 23, "3 eV": 15, "5 eV": 6.2}, "plasmonic_quality_−ε1/ε2_at_633_nm": 0.2, "colour_CIELAB": {"L*": 81, "a*": 1, "b*": 4, "C*": 4}, "sunlight_absorbed_by_an_opaque_piece_percent": 37, "daylight_through_a_10_nm_film_percent": 22, "width_of_hyperbolic_range_eV": 0.0, "absorption_of_a_small_sphere_in_water_um2_per_um3": {"400 to 700 nm": 15, "700 to 1350 nm": 3.8}, "mean_interband_ε2_from_800_to_2500_nm": 52}, "ground_state": {"method": "r²SCAN", "program": "dft", "energy_above_hull_meV_per_atom": 24, "magnetic_order": "none"}, "notes_on_the_results": {"notes": ["The mean ε₁ first rises through zero at 0.63 eV, but with an ε₂ of 63 that is too damped to count as a plasmon. The lowest zero that is sharp, or has little loss, is the plasmon at 16.15 eV.", "Up to 8 eV, the mean ε₂ of the transitions between bands has a local peak of 7.6 at 7.2 eV. It is already over 1 at 0.3 eV, the lowest energy that is looked at, so no onset is given. A clear window, in which it stays under 1 just above the plasmon, is looked for only where the plasmon lies under 5 eV.", "The absorption of a small sphere of it in water has no strong, clear peak between 0.5 and 5 eV, but rises to 86 μm² per μm³ by 5 eV. The sphere's plasmon needs ε₁ near −3.5 and a small ε₂.", "From 6.46 eV to 6.64 eV, ε₁ is negative for one polarisation and positive for another, and that is the widest of several such stretches. But to count as hyperbolic it has to be larger in size than ε₂ in both, and no such range is 0.05 eV wide. Within that stretch it comes nearest at 6.56 eV, where ε is 0.27 + 6.1i across c and −0.28 + 5.9i along c."]}, "run_times": {"this_property": ["r²SCAN single point with independent-particle optics (16 atoms, 196 k-points, 98-point k-mesh for the optics, 247 bands, k·p interpolation between the k-points): 68 s on 4 vCPUs (AMD EPYC)."]}}